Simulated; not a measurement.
{"formula": "BaSr3Te4", "space_group": "Pm-3m", "property": "dielectric response", "method": {"name": "r²SCAN perturbation theory for the field, and r²SCAN+rVV10 finite displacements for the vibrations, at 0 K", "program": "dft", "known_error": "In our tests against measurements, in r²SCAN, electronic permittivities of main-group and closed-shell compounds were typically 4% too high (65 crystals), and static ones under 20 were 4% off (85, mostly measured at room temperature)."}, "notes": ["The indices and the reflectance, at normal incidence, hold well below the gap and above the vibrations, and the polarisability is by Clausius and Mossotti's relation.", "Tensors have x along a and y in the plane of a and b, and a Born tensor is that of the atom at its site's listed position, with a row for each direction of the field. An element's sites are numbered in the structure's order.", "The listed frequencies are harmonic, at Γ and transverse, with each degenerate set given once. Stability away from Γ wasn't calculated.", "The values leave out spin–orbit coupling.", "The remaining notes are on the crystal's structure and ground state.", "The gap in r²SCAN+rVV10 is typically 20 to 30% too narrow, by our tests.", "With spin–orbit coupling a gap in r²SCAN+rVV10 is usually too narrow, so it needn't be nearer the real one than the gap without."], "structure": {"cell": {"a": 6.766}, "sites": [["Ba", "1a", 0, 0, 0], ["Sr", "3c", 0, 0.5, 0.5], ["Te", "1b", 0.5, 0.5, 0.5], ["Te", "3d", 0.5, 0, 0]], "relaxed_in": "r²SCAN+rVV10", "starting_structure": "a calculated one from the Alexandria database"}, "values": {"static_permittivity": 10.8, "electronic_permittivity": 5.38, "ionic_permittivity": 5.45, "refractive_index": 2.32, "principal_refractive_indices": [2.319, 2.319, 2.319], "birefringence": 0.0, "reflectance_below_the_gap": 0.158, "electronic_polarisability_Å3_per_formula_unit": 43.9, "static_permittivity_tensor": [[10.8, 0, 0], [0, 10.8, 0], [0, 0, 10.8]], "electronic_permittivity_tensor": [[5.38, 0, 0], [0, 5.38, 0], [0, 0, 5.38]], "born_charges_e": [{"site": "Ba", "mean": 2.49}, {"site": "Sr", "mean": 2.38, "tensor": [[2.38, 0, 0], [0, 2.39, 0], [0, 0, 2.39]]}, {"site": "Te1", "mean": -2.39}, {"site": "Te2", "mean": -2.42, "tensor": [[-2.44, 0, 0], [0, -2.41, 0], [0, 0, -2.41]]}], "infrared_active_frequencies_cm-1": [45, 72, 110, 115, 132], "permittivity_that_each_adds": [0.11, 0.08, 4.78, 0.01, 0.48], "other_optical_frequencies_cm-1": [48, 111], "highest_polar_longitudinal_frequency_cm-1": 160}, "ground_state": {"method": "r²SCAN+rVV10", "program": "dft", "energy_above_hull_meV_per_atom": 20, "magnetic_order": "none"}, "notes_on_the_results": {"notes": ["Of the 5.45 that the ions add to the mean permittivity, 4.78 comes from the vibration at 110 cm⁻¹ (kinetic energy 62% Sr and 38% Te) and 0.48 from that at 132 cm⁻¹ (53% Te and 45% Ba). The lowest vibration that adds 0.1 or more is at 45 cm⁻¹ (52% Te, 31% Ba and 17% Sr), and adds 0.11. The polar vibrations' mean frequency, weighted by what each adds and taken over inverse squares, is 105 cm⁻¹.", "The lowest optical vibration's kinetic energy is 52% Te, 31% Ba and 17% Sr, and the highest one's 53% Te and 45% Ba.", "The structure's symmetry forbids piezoelectricity."]}, "run_times": {"this_property": ["r²SCAN+rVV10 finite-difference Γ-point phonons with their ground state (8 atoms, 54 k-points): 26 s on 16 vCPUs (AMD EPYC).", "r²SCAN DFPT permittivity and Born charges with their ground state (8 atoms, 54 k-points, further k-points of its own for the field's response): 34 s on 4 vCPUs (AMD EPYC).", "Together these used 9.2 vCPU-minutes."]}}